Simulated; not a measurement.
{"step": "C2H4* → CH2CH* + H*", "face": "Ti₅Si₃(0001)", "about": "Part of a network of reactions for the thermal atomic layer deposition of Ti5Si3 on itself. The slab was cut from the crystal at rev-vdW-DF2's lattice (a = 7.444, c = 5.105 Å), and is 7.7 Å thick, with its lowest 53% of atoms held and Si and Ti outermost. In rev-vdW-DF2 it had the lowest surface energy of 13 endings of 3 low-index faces that aren't polar, each in its smallest cell, at chemical potentials midway between those of the film's equilibria with its two neighbouring solids. It's a magnet in rev-vdW-DF2, with up to 0.3 μB on an atom, and the learned potentials that proposed its structures take no spin. In rev-vdW-DF2's tests of this slab with Cl, CO and an adatom, a finer k-mesh than the energies' moved an energy of adsorption by up to 0.005 eV (0.2%), and more held layers by 0.08 eV (3.8%), where the percentages are of those energies' mean size. The moments lie in the slab's held underside, and the calculated crystal has none. They vary by a few μB a cell with the method and the k-mesh, at little cost in energy. r²SCAN+rVV10 would make the clean slab a stronger magnet, and 10 meV an atom lower than without spin, but that state isn't used.", "method": "Plane-wave PAW DFT in our DFT code. rev-vdW-DF2 made the structures and vibrations, from starts that learned potentials proposed, and r²SCAN+rVV10, optB88-vdW and RPBE are single points on those structures. optB88-vdW is close kin to rev-vdW-DF2, so their agreement shows little, and RPBE has no dispersion, so it binds large fragments too weakly. A star marks what is adsorbed. Each fragment is alone in its cell on a clean face, where a film that grows is crowded and rough. Energies are electronic, with no zero-point energy unless they say so. The slab is Ti54Si36, with its lowest 48 atoms held, in a cell of 1.44 nm² by 25 Å, with a dipole correction. Its k-mesh is 2×2 shifted for structures and 3×3 shifted for energies, which are extrapolated from a Gaussian smearing of 0.2 eV. Each energy had a search for lower electronic states. rev-vdW-DF2's also tested for a magnet, and the other methods have spin only where it found one. Wavenumbers are with the slab held still, so by the reduced mass the stretch of a bond to one of its atoms is too low, by up to about half where that atom is much the lighter. Reactants and products are each at their lowest found, and apart, from runs that aren't among those timed here. Free molecules and solids were relaxed in rev-vdW-DF2 too, in cells and meshes of their own, and each method has one cutoff for them and the slab. Atoms count as bonded within 1.22 times the sum of their covalent radii plus 0.1 Å, and hollows of different stacking aren't told apart.", "search": "The learned potential PET-MAD began 18 scans and 40 guesses with the bonds half made, and refined the lowest, which it also tried at 24 other places. Another learned potential climbed from 32 copies of the lowest tops. DFT tried 2 of the lowest paths, and a lower one may exist. Moves between sites and conformers are taken to be faster than the step. One calculator jumped between all these structures, which is the likely cause of any warning on its trajectory's energy.", "known_errors": ["Against 15 barriers of small molecules on Ru, Rh, Ir and NiAl, derived from measurements (three are those of functionals that match molecular beams, one of them RPBE), the mean absolute error was 0.41 eV (46% of the mean size) in rev-vdW-DF2, 0.50 (55%) in r²SCAN+rVV10, 0.35 (39%) in optB88-vdW and 0.16 (18%) in RPBE. On average rev-vdW-DF2 put the 7 from the gas 0.56 eV (77%) too low, the 5 splittings on the surface 0.29 eV (31%) too low and the 3 recombinations 0.28 eV (22%) too high. In rev-vdW-DF2, 29 differences between them of over 0.2 eV (0.87 on average) were 58% off, and 86% had the right sign. So rev-vdW-DF2 missed our pass mark (0.2 eV and 25%, with differences under 50% off and 85% right in sign). RPBE met it. Trends between faces are barely tested. No measured case had a halogen, a precursor or a large ligand, or was on Mo or a silicide.", "A random 162 steps were searched again on PET-MAD alone, about three times as hard and from another seed. In rev-vdW-DF2 its top was over 0.1 eV lower (about 14% of a typical barrier) in 24, and that much higher in 11. Only 10 of the lower ones were converged saddles that lead to the products, and those were at most 0.5 eV lower.", "As a test of the program alone, VASP made r²SCAN+rVV10 single points on the same structures for 1099 steps of smaller fragments without spin. Its barriers differed from our DFT code's by a mean 0.004 eV (0.6% of their mean size), and by at most 0.03."], "outcome": "The top is a saddle that was converged on DFT's forces, with a negative curvature along its mode. DFT relaxations from its two sides gave the structures before and after it. Those could stop at 0.05 eV/Å, so either may be a shelf and no true minimum.", "top_above_the_reactants_eV": {"rev-vdW-DF2": 0.73, "r²SCAN+rVV10": 0.79, "optB88-vdW": 0.84, "RPBE": 0.89, "range": "0.16 eV, 20% of their mean size (0.11 eV without RPBE)"}, "top_above_the_free_molecule_eV": {"rev-vdW-DF2": -1.22, "r²SCAN+rVV10": -1.33, "optB88-vdW": -1.02, "RPBE": -0.17, "range": "1.16 eV, 124% of their mean size (0.31 eV without RPBE)", "signs": "agree"}, "reaction_energy_eV": {"rev-vdW-DF2": -1.08, "r²SCAN+rVV10": -1.12, "optB88-vdW": -0.98, "RPBE": -0.81, "range": "0.31 eV, 31% of their mean size (0.14 eV without RPBE)", "signs": "agree"}, "rates": {"about": "By transition-state theory, at kT/h over the highest in free energy of the top and the two sides, with no tunnelling, diffusion or count of equivalent paths. Where two fragments meet, a constant is per site, and is to be multiplied by both coverages. The adsorbate's atoms vibrate harmonically on a rigid slab, with imaginary modes and those under 50 cm⁻¹ raised to that, which understates the entropy of what is loosely bound.", "°C": [200, 300, 400], "forward": {"rev-vdW-DF2_zero_point_change_to_the_top_eV": -0.15, "rev-vdW-DF2_prefactor_over_the_top_at_300_°C_per_s": "6.8e+12", "log10_rate_constant_per_s": {"rev-vdW-DF2": [6.7, 7.8, 8.6], "r²SCAN+rVV10": [6.0, 7.3, 8.1], "optB88-vdW": [5.5, 6.8, 7.7], "RPBE": [4.9, 6.3, 7.3], "range": [1.8, 1.5, 1.3], "range_without_RPBE": [1.2, 1.0, 0.9]}}, "backward": {"rev-vdW-DF2_zero_point_change_to_the_top_eV": -0.01, "rev-vdW-DF2_prefactor_over_the_top_at_300_°C_per_s": "9.9e+12", "log10_rate_constant_per_s": {"rev-vdW-DF2": [-6.1, -2.7, -0.4], "r²SCAN+rVV10": [-7.2, -3.6, -1.1], "optB88-vdW": [-6.3, -2.9, -0.5], "RPBE": [-5.1, -1.9, 0.3], "range": [2.1, 1.7, 1.4], "range_without_RPBE": [1.1, 0.9, 0.7]}}, "from_the_gas": {"about": "Of an ideal gas that is trapped at every collision, and then either leaves or takes this step, on 15 sites a nm².", "collisions_per_site_and_s_at_10_Pa": [15000.0, 14000.0, 13000.0], "log10_chance_per_collision": {"rev-vdW-DF2": [0.0, 0.0, 0.0], "r²SCAN+rVV10": [0.0, 0.0, 0.0], "optB88-vdW": [0.0, 0.0, 0.0], "RPBE": [-0.9, -1.4, -1.7], "range": [0.9, 1.4, 1.7], "range_without_RPBE": [0.0, 0.0, 0.0]}}}, "in_rev-vdW-DF2": {"apart": {"C2H4*": "C to 1 Ti; C to 3 Ti; H to 1 Ti (×2)", "CH2CH*": "C to 3 Ti; C to 1 Si and 2 Ti; H to 1 Ti", "H*": "H to 3 Ti"}, "along_the_path": {"before": {"eV_against_the_top_on_the_structures_mesh": -0.57, "parting_C4–H5_Å": 1.11, "bonded": "C to 1 Si and 1 Ti; H to 1 Ti (×2); C to 3 Ti"}, "top": {"eV_against_the_top_on_the_structures_mesh": 0.0, "parting_C4–H5_Å": 1.43, "bonded": "C to 1 Si and 2 Ti; H to 1 Ti; C to 3 Ti; H to 2 Ti"}, "after": {"eV_against_the_top_on_the_structures_mesh": -0.5, "parting_C4–H5_Å": 2.57, "bonded": "C to 1 Si and 2 Ti; H to 1 Ti; C to 3 Ti; H to 1 Si and 1 Ti"}}, "at_the_top": {"bonds_to_the_slab_Å": {"C1–Si(s)": [2.19], "C1–Ti(s)": [2.29, 2.4], "H2–Ti(s)": [2.01], "C4–Ti(s)": [2.14, 2.26, 2.39], "H5–Ti(s)": [1.93, 1.96]}, "own_bonds_Å": {"C1–H2": 1.16, "C1–H3": 1.1, "C1–C4": 1.49, "C4–H6": 1.11}, "bader_charge_e": -1.37, "bader_charges_e": {"C1": -0.56, "H2": -0.04, "H3": 0.07, "C4": -0.69, "H5": -0.19, "H6": 0.04}, "work_function_eV": {"clean": 4.54, "with_it": 4.23}, "d_band_centre_of_the_bonded_atoms_when_clean_eV": 0.95, "moment_of_the_cell_μB": {"clean": 2.07, "with_it": 3.07}, "largest_move_of_a_slab_atom_Å": 0.22, "wavenumbers_cm-1": "884i 188 282 322 402 464 619 743 898 940 1013 1082 1173 1382 1486 2290 2902 2975", "structure_Å": "C1 0.00 0.00 1.49; H2 0.34 -1.10 1.64; H3 -0.58 0.17 2.41; C4 1.10 0.96 1.21; H5 2.28 0.20 0.94; H6 1.55 1.42 2.11; Ti(s) 1.23 -1.00 -0.16; Ti(s) -0.37 1.73 -0.15; Si(s) -1.37 -0.61 -0.10; Ti(s) 2.64 1.70 -0.27"}}, "notes": ["No barrier was sought between the gas and its adsorbed state."], "doubts": ["Some of these results are doubtful; see the notes after them."], "notes_on_the_results": {"doubts": ["C2H4* has no spin in r²SCAN+rVV10, which would make the slab a stronger magnet. Its energy includes rev-vdW-DF2's change with spin less the clean slab's, of -0.02 eV.", "C2H4* had the program's warning on its electronic state: unconfirmed state.", "CH2CH* has no spin in r²SCAN+rVV10, which would make the slab a stronger magnet. Its energy includes rev-vdW-DF2's change with spin less the clean slab's, of 0.00 eV.", "CH2CH* had the program's warning on its electronic state: unconfirmed state.", "H* has no spin in r²SCAN+rVV10, which would make the slab a stronger magnet. Its energy includes rev-vdW-DF2's change with spin less the clean slab's, of -0.03 eV.", "H* had the program's warning on its electronic state: changed order, unconfirmed state.", "The top has no spin in r²SCAN+rVV10, which would make the slab a stronger magnet. Its energy includes rev-vdW-DF2's change with spin less the clean slab's, of -0.03 eV.", "The top had the program's warning on its electronic state: unconfirmed state."]}, "run_times": ["a search for a fragment's poses with the learned potential PET-MAD (96 atoms): 253 s on 16 vCPUs (Intel Xeon).", "a search for a step's saddles with the learned potential PET-MAD (96 atoms): 484 s on 16 vCPUs (Intel Xeon).", "rev-vdW-DF2 search for a saddle and its ends in our DFT code, with the learned potential PET-MAD choosing the steps (96 atoms): 2,294 s on 16 vCPUs (AMD EPYC).", "rev-vdW-DF2 relaxation of a slab in our DFT code (90 atoms): 360 s on 16 vCPUs (AMD EPYC).", "rev-vdW-DF2 single point on a slab in our DFT code, with a search for lower electronic states, 5 runs (90 to 96 atoms): 38 to 9,352 s each on 16 vCPUs (AMD EPYC, Intel Xeon).", "r²SCAN+rVV10 single point on a slab in our DFT code, with a search for lower electronic states, 2 runs (90 to 96 atoms): 204 to 334 s each on 16 vCPUs (AMD EPYC, Intel Xeon).", "optB88-vdW single point on a slab in our DFT code, with a search for lower electronic states, 2 runs (90 to 96 atoms): 889 to 1,910 s each on 16 vCPUs (AMD EPYC, Intel Xeon).", "RPBE single point on a slab in our DFT code, with a search for lower electronic states, 2 runs (90 to 96 atoms): 556 to 1,175 s each on 16 vCPUs (AMD EPYC).", "searches for saddles and their ends with a learned potential, and not DFT (96 atoms): 21 s on one shared H100.", "rev-vdW-DF2 force constants of an adsorbate by finite differences in our DFT code (96 atoms): 1,081 s on 16 vCPUs (AMD EPYC)."]}